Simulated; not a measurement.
{"formula": "FeCo2Sn3", "space_group": "Pmma", "property": "relaxed structure and formation energy", "method": {"name": "r²SCAN", "program": "dft", "known_error": "On magnetic metals in our tests, it missed measured formation enthalpies by 0.08 eV per atom and volumes by 2% on average. Its competing phases and elements may have used any of our builds. Put on one zero, their energies agreed within 0.13 meV per atom in nine of ten, but about one magnetic run in fifty ended in another state."}, "notes": ["A learned potential took the relaxation's first steps, and DFT finished it. No distortion of lower symmetry was looked for, except any that an order of spins or orbitals brings, so the crystal may be unstable against one.", "The values with spin–orbit coupling rest on a further run, with no atom moved and the spins started along c. All the others leave it out.", "The hull is built from a list of measured and predicted phases of these elements, in the same method. Most of those were relaxed by a learned potential and then loosely by DFT, which in a few left the potential's cell as it was.", "In our tests the cohesive energies of 22 transition metals missed by 0.4 eV per atom on average, and a compound carries its elements' errors in proportion.", "The states at the Fermi level are averaged over about 0.1 eV.", "A label such as Co1 counts that element's sites, in the structure's order.", "r²SCAN puts the magnetic metals Cr, Fe and Co too low in energy beside many of their compounds, so one that has been made can seem unstable, most of all where that element is among its competing phases. In our tests, the formation energies of CoSb, Co₂P, Zr₂Co, HfCo₂, FeGe, FeSi and Cr₃Si lay about 0.1 to 0.2 eV per atom above measured ones, but those of Pt's alloys with Cr or Fe (CrPt₃, FePt, FePt₃ and Fe₃Pt) lay about as far below. r²SCAN puts grey tin, the reference for Sn, about 0.1 eV per atom too far below white tin, the metal (against the real difference in Mehl et al., arXiv:2010.07168). So a metal's formation energy can be about 0.1 eV too high for each Sn atom, as our fit to measured intermetallics also finds, with a wide scatter. That changes its energy above the hull only where elemental Sn is a competing phase.", "r²SCAN can give a metal moments that are too large, or that the real one lacks, and can choose the wrong order."], "values": {"formation_energy_eV_per_atom": 0.067, "energy_above_hull_meV_per_atom": 141, "cohesive_energy_eV_per_atom": 3.92, "band_gap_eV": 0.0, "states_at_fermi_level_per_eV_per_atom": 0.53, "unenhanced_sommerfeld_coefficient_mJ_per_K2_per_mol_of_atoms": 1.25, "density_g_per_cm3": 8.37, "volume_Å3_per_atom": 17.52, "magnetic_order": "antiferromagnetic", "kind_of_order_is_decided_in_this_method": true, "net_moment_μB_per_formula_unit": 0.0, "formation_energy_with_spin_orbit_eV_per_atom": 0.068, "band_gap_with_spin_orbit_eV": 0.0, "states_at_fermi_level_with_spin_orbit_per_eV_per_atom": 0.53, "dimensions_of_bonding": 3, "is_polar": false, "nearest_neighbours_Å": {"Co–Sn": 2.59, "Fe–Co": 2.6}, "neighbours": {"Fe": "2 Co at 2.60 Å, 2 Fe at 2.60 Å and 6 Sn (4 at 2.67 and 2 at 2.71 Å)", "Co1": "6 Sn (2 at 2.59 and 4 at 2.66 Å) and 4 Co (2 at 2.60 and 2 at 2.71 Å)", "Co2": "2 Fe at 2.60 Å, 6 Sn (2 at 2.61, 2 at 2.62 and 2 at 2.70 Å) and 2 Co at 2.71 Å", "Sn1": "4 Co (2 at 2.59 and 2 at 2.61 Å) and 2 Fe at 2.71 Å", "Sn2": "2 Co at 2.62 Å, 4 Fe at 2.67 Å and 3 Sn (1 at 3.03 and 2 at 3.06 Å)", "Sn3": "6 Co (4 at 2.66 and 2 at 2.70 Å) and 3 Sn (1 at 3.03 and 2 at 3.04 Å)"}, "lowest_mixture_of_other_formulas": [{"formula": "Sn", "share_of_atoms": 0.5}, {"formula": "Fe3Co4", "space_group": "I4/mmm", "share_of_atoms": 0.389, "formation_energy_eV_per_atom": -0.189, "structure_is_from": "Alexandria"}, {"formula": "Co", "share_of_atoms": 0.111}], "energy_above_that_mixture_meV_per_atom": 141}, "structure": {"cell": {"a": 5.205, "b": 4.373, "c": 9.236}, "sites": [["Fe", "2a", 0, 0, 0], ["Co", "2c", 0, 0, 0.5], ["Co", "2e", 0.25, 0, 0.2432], ["Sn", "2e", 0.25, 0, 0.7427], ["Sn", "2f", 0.25, 0.5, 0.0876], ["Sn", "2f", 0.25, 0.5, 0.4153]], "relaxed_in": "r²SCAN", "before_relaxation": {"source": "a calculated one, made by putting other elements into a structure from the Materials Project or the Crystallography Open Database and relaxing it with the learned potential PET-OMat", "space_group": "Pmma", "cell": {"a": 5.249, "b": 4.29, "c": 9.271}, "sites": [["Fe", "2a", 0, 0, 0], ["Co", "2c", 0, 0, 0.5], ["Co", "2e", 0.25, 0, 0.2488], ["Sn", "2e", 0.25, 0, 0.7445], ["Sn", "2f", 0.25, 0.5, 0.088], ["Sn", "2f", 0.25, 0.5, 0.417]]}}, "notes_on_the_results": {"notes": ["The formation energy is relative to ferromagnetic bcc Fe, ferromagnetic fcc Co (lower in r²SCAN than its usual form) and grey Sn.", "Another structure of this formula, one from OQMD in space group Cmmm, lies 9 meV per atom below the crystal. That structure has a formation energy of 0.058 eV per atom and 17.5 Å³ per atom, and is listed with 6 atoms in its primitive cell. On its own mesh of k-points, that structure's gap is zero in r²SCAN."]}, "run_times": {"relaxation_and_ground_state": ["The learned potential PET-OMat, first guess at the structure, which DFT may not use (12 atoms): 8 s on 4 vCPUs (Intel Xeon).", "r²SCAN single point, 21 runs: from 10 s (12 atoms, 168 k-points, light settings) to 7.4 min (24 atoms, 84 k-points, spin-polarised, light settings) on 4 vCPUs, summing to 32 min.", "r²SCAN single point, 2 runs (spin-polarised, light settings): 10 s (12 atoms, 168 k-points) and 17 s (24 atoms, 80 k-points) on 16 vCPUs (AMD EPYC).", "r²SCAN relaxation, with its SCF unconverged (12 atoms, 180 k-points, spin-polarised): 2.3 min on 16 vCPUs (Intel Xeon).", "r²SCAN relaxation (12 atoms, 180 k-points, spin-polarised, 9 steps): 2.9 min on one H100 GPU.", "r²SCAN single point, with its SCF unconverged, 8 runs (spin-polarised, light settings): from 2.8 min (12 atoms, 168 k-points) to 16 min (24 atoms, 80 k-points) on 4 vCPUs, summing to 76 min.", "r²SCAN single point, 5 runs (spin-polarised, light settings): from 38 s to 94 s (both of those: 12 atoms, 168 k-points) on one H100 GPU, summing to 4.7 min.", "r²SCAN single point, 5 runs (spin-polarised, light settings): from 20 s (24 atoms, 90 k-points) to 4.5 min (24 atoms, 80 k-points) on 16 vCPUs, summing to 14 min.", "r²SCAN single point, 5 runs (spin-polarised, light settings): from 2.0 min (12 atoms, 168 k-points) to 7.4 min (24 atoms, 84 k-points) on 4 vCPUs, summing to 25 min.", "r²SCAN relaxation (12 atoms, 432 k-points, spin-polarised, 4 steps): 53 s on 16 vCPUs (Intel Xeon).", "r²SCAN relaxation, 3 runs (spin-polarised): from 96 s (24 atoms, 90 k-points, 6 steps) to 2.0 min (12 atoms, 180 k-points, 5 steps) on 4 vCPUs, summing to 5.2 min.", "r²SCAN single point with band energies (24 atoms, 224 k-points, bands at 135 k-points, spin-polarised): 99 s on 16 vCPUs (Intel Xeon).", "r²SCAN single point with density of states (24 atoms, 54 k-points, 432-point k-mesh for the density of states, spin-polarised): 4 s on one H100 GPU.", "r²SCAN+SOC single point with density of states (24 atoms, 54 k-points, 432-point k-mesh for the density of states): 31 min on 16 vCPUs (AMD EPYC).", "Together these used 23 vCPU-hours and 7.7 min of an H100."]}}